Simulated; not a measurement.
{"series": "Guests making the same hops into vacancies of amorphous Ta₅₀N₃₂O₁₈, in which only the guest changes", "guest": "Li", "host": "amorphous Ta₅₀N₃₂O₁₈", "what": "One Li atom on a site of Ta, hopping into a vacancy of that site's element beside it. A real glass needn't diffuse by vacancies, which can close up, above all when it's warm.", "method": "Plane-wave PAW DFT in our DFT code, in neutral cells at the host's own lattice, with a Gaussian smearing of 0.1 eV and no vibrational terms. r²SCAN relaxed the atoms to about 0.025 eV/Å, and ran climbing-image elastic bands to 0.06, at the one k-point (¼, ¼, ¼) and without the program's default test that a top has only one unstable direction. Its energies are single points with a search for lower electronic states, on a shifted 2×2×2 mesh, with a smooth cutoff centred on 540 eV, and are extrapolated to no smearing. PBEsol and RPBE have the same structures, scaled to the host's volume in that functional, with no relaxation or search of their own, so a very low barrier can come out negative. They start from r²SCAN's state, or for a foreign guest from V to Ni afresh, with a moment on it.", "search": "The learned potential PET-MAD-S 1.6 tried 24 random vacancies, each with up to three of its nearest like atoms. 22 stayed open at both ends of a hop with a barrier, and each took its easiest such hop. r²SCAN ran 12 of them for the host's own atom, and these are among those that it confirmed. So they aren't a fair sample of all its sites, and probably favour that atom over a guest. A guest starts from that atom's band. The potential also relaxed three bowed paths for it, and r²SCAN ran the lowest that went another way, if that was about as low. Other neighbours' hops, and the vacancy's way back round the guest, weren't tried.", "definitions": "The substitution energy is that of exchanging a host atom for the guest, with both elements as reservoirs. It and the binding count from any lower state to which the host relaxed once its atom was put back (host_settled_by_eV). A vacancy's formation energy is against its own element too. The binding is positive where the guest makes the vacancy cheaper to form. The barrier is the path's top over its start. The activation over the host's own atom is the guest's barrier, less that atom's on the same hop and less the binding. An element's reference is its crystal, relaxed in each functional: body-centred cubic Li; body-centred cubic Ta. A rate is (kT/h) exp(−barrier/kT), with that prefactor assumed, for a guest that is already at the start. It ignores the hop back, and so is no rate of diffusion. Neighbours lie within 0.45 Å of the sum of the two covalent radii. Charges and volumes are Bader's, and are null where the program warned of unstable basins at or beside the guest, and for Be, whose charges proved erratic. Moments are Hirshfeld's, and in a host that is otherwise no magnet a small one on the cell alone may be an artefact. atoms_near lists those within 3.6 Å of the guest, by their x, y and z from it in Å. band is at the one k-point, and gives each image's distance of the guest from its start in Å, and its energy in eV. Of the other bands, an unfinished one was usually stopped as too high, so its top is no saddle, and one to no well ends under 0.05 eV below its top. band's_warnings are the program's own codes. estimated_change_at_a_relaxed_volume_eV comes from the pressures and the bulk modulus, and isn't included in any value.", "lab_check": "This sort of host hasn't been checked. In metallic glasses, changes between guests in the main method's mean activation over the host's own atom missed those in measured activation energies of diffusion by 105% of their size.", "known_errors": "Sites differ, and one guest's barriers in one host scatter by a median 60% of their mean. A missed path leaves a barrier too high. Twice as many bowed paths from another seed moved 48 barriers by a mean of 0.000 eV (0.0% of their mean size). Going from the one k-point to the mesh moved 1309 barriers of voids and vacancies by a mean of 0.05 eV (5% of their mean size), and a 3×3×3 mesh then moved 16 voids' barriers by a mean of 0.02 eV (1% of their mean size). VASP's r²SCAN, on the same structures, differed from 23 barriers by a mean of 0.005 eV (0.5% of their mean size). The test of a top's order left 13 voids' barriers unchanged, 12 of them in metallic glasses. Three more, in trial cells of nitrides, gave no comparison, as the repeat found a lower start. No larger cell was tried.", "the_host": {"cells": "3 periodic cells with no surface, chosen from four or five for a low energy and no strong Bragg peak, though so small a cell can be partly ordered or demixed. Learned potentials quenched them from the melt (NEP89, under 1 GPa, at about 100 and 600 K/ps; PET-MAD-S 1.6 at about 300 K/ps), with springs to keep hot anions from pairing. The learned PET-MAD-S 1.6 annealed each briefly and kept whichever of 410 or more local disturbances, swaps of unlike atoms among them, lowered it, and r²SCAN relaxed it to about zero stress. Such a glass can still settle further, and a deposited film can be more porous, less pure or crystalline.", "atoms_in_a_cell": {"N": 36, "O": 20, "Ta": 56}, "in_r²SCAN_without_spin": {"density_g_cm3": 13.16, "one_cell's_rough_bulk_modulus_GPa": 230, "states_at_the_Fermi_level_per_eV_and_atom": 0.28, "mean_Bader_charges_e": {"N": -1.71, "O": -1.29, "Ta": 1.56}}}, "over_the_hops": {"on_Ta_sites": {"substitution_energy_eV": {"count": 4, "mean": {"r²SCAN": -0.39, "PBEsol": -0.14, "RPBE": -0.41}, "r²SCAN's_range": [-0.94, 0.01], "r²SCAN's_standard_error": 0.2, "methods'_agreement_beyond_0.05_eV": {"on_each_member's_sign": {"agree": 3, "disagree": 0, "too_close_to_tell": 1}, "on_each_pair's_order": {"agree": 6, "disagree": 0}}}, "binding_to_the_vacancy_eV": {"count": 3, "mean": {"r²SCAN": -0.34, "PBEsol": -0.32, "RPBE": -0.26}, "r²SCAN's_range": [-0.99, 0.52], "r²SCAN's_standard_error": 0.45, "methods'_agreement_beyond_0.05_eV": {"on_each_member's_sign": {"agree": 3, "disagree": 0}, "on_each_pair's_order": {"agree": 3, "disagree": 0}}}, "barrier_eV": {"count": 4, "mean": {"r²SCAN": 0.26, "PBEsol": 0.26, "RPBE": 0.23}, "r²SCAN's_range": [0.13, 0.52], "r²SCAN's_standard_error": 0.09, "methods'_agreement_beyond_0.05_eV": {"on_each_member's_sign": {"agree": 3, "disagree": 0, "too_close_to_tell": 1}, "on_each_pair's_order": {"agree": 4, "disagree": 2}}}, "activation_over_the_host's_own_atom_eV": {"count": 3, "mean": {"r²SCAN": -0.89, "PBEsol": -0.87, "RPBE": -0.93}, "r²SCAN's_range": [-2.09, 0.38], "r²SCAN's_standard_error": 0.71, "methods'_agreement_beyond_0.05_eV": {"on_each_member's_sign": {"agree": 3, "disagree": 0}, "on_each_pair's_order": {"agree": 3, "disagree": 0}}}}}, "hops": [{"hop": 1, "cell": 1, "between_sites_of": "Ta", "barrier_eV": {"r²SCAN": 0.52, "PBEsol": 0.59, "RPBE": 0.27}, "end_over_start_eV": {"r²SCAN": -0.61, "PBEsol": -0.49, "RPBE": -0.63}, "substitution_energy_eV": {"r²SCAN": -0.28, "PBEsol": -0.06, "RPBE": -0.24}, "binding_to_the_vacancy_eV": {"r²SCAN": 0.52, "PBEsol": 0.41, "RPBE": 0.6}, "activation_over_the_host's_own_atom_eV": {"r²SCAN": -2.09, "PBEsol": -1.97, "RPBE": -2.14}, "barrier_of_the_host's_own_atom_eV": {"r²SCAN": 2.1, "PBEsol": 2.14, "RPBE": 1.8}, "vacancy's_formation_energy_with_no_guest_eV": {"r²SCAN": 0.29, "PBEsol": 0.33, "RPBE": -0.15}, "log10_of_the_hop's_rate_per_s": {"100 °C": {"r²SCAN": 5.8, "PBEsol": 5.0, "RPBE": 9.3, "spread": 4.3}, "400 °C": {"r²SCAN": 9.2, "PBEsol": 8.8, "RPBE": 11.2, "spread": 2.4}}, "in_r²SCAN": {"with_no_vacancy": {"distance_from_the_site_Å": 0.3, "neighbours": {"N": {"count": 4, "shortest_Å": 2.01, "mean_Å": 2.07}, "Ta": {"count": 10, "shortest_Å": 2.93, "mean_Å": 3.09}}, "charge_e": 0.88, "volume_Å³": 2.9, "moment_μB": 0.0}, "at_the_start": {"neighbours": {"N": {"count": 4, "shortest_Å": 2.02, "mean_Å": 2.06}, "Ta": {"count": 9, "shortest_Å": 2.84, "mean_Å": 3.08}}, "charge_e": 0.88, "volume_Å³": 3.0, "moment_μB": 0.0, "atoms_near": "N 0.63 -0.79 1.75; N -1.18 1.50 -0.71; N 1.55 -0.90 -1.06; N -1.17 -1.75 -0.23; Ta -1.68 -0.75 -2.16; N -0.22 1.80 2.21; Ta 1.80 1.10 2.05; Ta 2.45 -1.57 0.67; Ta 1.04 0.24 -2.81; Ta 0.40 -2.68 -1.32; Ta -2.94 -0.97 0.42; O 1.70 2.66 0.36; Ta -0.49 3.12 0.53; O 1.12 2.14 -2.19; Ta -0.41 -2.70 1.78; O 3.18 0.58 0.63; Ta -0.76 0.08 3.26; N -2.09 -1.49 2.47"}, "at_the_top": {"neighbours": {"N": {"count": 2, "shortest_Å": 2.02, "mean_Å": 2.04}, "O": {"count": 3, "shortest_Å": 2.24, "mean_Å": 2.3}, "Ta": {"count": 6, "shortest_Å": 2.7, "mean_Å": 3.0}}, "charge_e": 0.89, "volume_Å³": 3.1, "moment_μB": 0.0, "atoms_near": "N 0.77 -1.67 -0.83; N -1.87 0.81 -0.24; O 0.86 1.97 0.66; O 0.21 1.34 -1.90; O 2.17 -0.11 0.85; N 0.00 -1.54 1.96; Ta 0.15 -0.58 -2.63; Ta 1.03 0.56 2.47; Ta -1.23 2.45 0.98; Ta 1.70 -2.33 0.88; N -0.92 1.12 2.73; Ta -1.67 2.06 -1.82; N -1.96 -2.57 0.11; Ta -2.40 -1.63 -1.81; O 2.34 -0.43 -2.47; Ta 1.23 3.20 -0.98"}, "moving_most_across_the_top": "the guest", "at_the_end": {"neighbours": {"O": {"count": 5, "shortest_Å": 1.9, "mean_Å": 2.04}, "Ta": {"count": 6, "shortest_Å": 2.81, "mean_Å": 3.14}}, "charge_e": 0.9, "volume_Å³": 2.9, "moment_μB": 0.0}, "jump_Å": 3.4, "neighbours_left_behind": 11, "other_atoms_that_moved_over_1_Å": [], "band": [[0.0, 0.0], [0.0, 0.11], [0.1, 0.18], [0.4, 0.27], [1.1, 0.46], [1.9, 0.34], [2.8, -0.12], [3.4, -0.37], [3.5, -0.44], [3.4, -0.53], [3.4, -0.74]], "moved_with_spin": false, "rise_in_the_cell's_pressure_from_start_to_top_GPa": 1.49, "estimated_change_at_a_relaxed_volume_eV": {"barrier": 0.09}}}, {"hop": 2, "cell": 1, "between_sites_of": "Ta", "barrier_eV": {"r²SCAN": 0.23, "PBEsol": 0.27, "RPBE": 0.34}, "end_over_start_eV": {"r²SCAN": -0.53, "PBEsol": -0.5, "RPBE": -0.36}, "substitution_energy_eV": {"r²SCAN": -0.37, "PBEsol": -0.22, "RPBE": -0.41}, "binding_to_the_vacancy_eV": {"r²SCAN": -0.55, "PBEsol": -0.54, "RPBE": -0.55}, "activation_over_the_host's_own_atom_eV": {"r²SCAN": -0.94, "PBEsol": -1.01, "RPBE": -0.86}, "barrier_of_the_host's_own_atom_eV": {"r²SCAN": 1.73, "PBEsol": 1.81, "RPBE": 1.76}, "vacancy's_formation_energy_with_no_guest_eV": {"r²SCAN": 1.15, "PBEsol": 1.38, "RPBE": 0.66}, "log10_of_the_hop's_rate_per_s": {"100 °C": {"r²SCAN": 9.8, "PBEsol": 9.3, "RPBE": 8.3, "spread": 1.5}, "400 °C": {"r²SCAN": 11.4, "PBEsol": 11.2, "RPBE": 10.6, "spread": 0.8}}, "in_r²SCAN": {"with_no_vacancy": {"distance_from_the_site_Å": 0.4, "neighbours": {"N": {"count": 2, "shortest_Å": 1.97, "mean_Å": 2.03}, "Ta": {"count": 11, "shortest_Å": 2.71, "mean_Å": 3.03}}, "charge_e": 0.84, "volume_Å³": 3.0, "moment_μB": 0.0}, "at_the_start": {"neighbours": {"N": {"count": 2, "shortest_Å": 1.89, "mean_Å": 1.93}, "Ta": {"count": 8, "shortest_Å": 2.75, "mean_Å": 2.95}}, "charge_e": 0.84, "volume_Å³": 3.1, "moment_μB": 0.0, "atoms_near": "N 1.33 1.34 0.02; N -1.77 0.53 0.70; Ta 2.05 0.45 1.78; Ta 0.42 2.15 -1.68; Ta -1.32 -0.29 2.58; Ta -0.58 -0.26 -2.84; Ta -2.63 -1.30 0.02; N -1.43 -2.20 1.50; Ta 2.88 0.19 -1.05; Ta -2.46 1.41 -1.24; N -0.19 -2.19 -2.21; Ta -0.51 -3.13 -0.21; N -2.51 -0.61 -1.92; Ta 2.51 -2.19 0.99; Ta 1.84 -2.11 -2.15; N -1.16 3.25 -0.79"}, "at_the_top": {"neighbours": {"N": {"count": 2, "shortest_Å": 1.78, "mean_Å": 1.81}, "Ta": {"count": 5, "shortest_Å": 2.65, "mean_Å": 2.92}}, "charge_e": 0.86, "volume_Å³": 3.2, "moment_μB": 0.0, "atoms_near": "N -1.77 -0.18 0.05; N 1.60 0.65 -0.63; Ta 2.36 -0.28 1.17; Ta 0.61 1.43 -2.31; Ta -1.61 -1.24 2.05; N -1.00 2.51 -1.40; Ta -2.33 0.71 -1.88; Ta -2.44 -2.02 -0.66; N -1.24 -2.92 0.83; N 0.86 3.26 0.73; Ta 3.04 -0.54 -1.69; Ta -3.30 0.83 1.00; N -2.01 2.56 1.41; Ta -0.40 -0.96 -3.44"}, "moving_most_across_the_top": "the guest", "at_the_end": {"neighbours": {"N": {"count": 5, "shortest_Å": 2.02, "mean_Å": 2.19}, "Ta": {"count": 11, "shortest_Å": 2.91, "mean_Å": 3.16}}, "charge_e": 0.89, "volume_Å³": 3.0, "moment_μB": 0.0}, "jump_Å": 2.36, "neighbours_left_behind": 4, "other_atoms_that_moved_over_1_Å": [], "band": [[0.0, 0.0], [0.1, 0.02], [0.1, 0.01], [0.4, 0.09], [0.7, 0.21], [1.0, 0.27], [1.3, 0.19], [1.5, -0.01], [1.9, -0.28], [2.1, -0.44], [2.4, -0.49]], "moved_with_spin": false, "rise_in_the_cell's_pressure_from_start_to_top_GPa": 0.24, "estimated_change_at_a_relaxed_volume_eV": {"barrier": 0.01}}}, {"hop": 3, "cell": 2, "between_sites_of": "Ta", "barrier_eV": {"r²SCAN": 0.13, "PBEsol": 0.14, "RPBE": 0.11}, "end_over_start_eV": {"r²SCAN": 0.08, "PBEsol": 0.12, "RPBE": 0.08}, "substitution_energy_eV": {"r²SCAN": -0.94, "PBEsol": -0.63, "RPBE": -0.97}, "binding_to_the_vacancy_eV": {"r²SCAN": -0.99, "PBEsol": -0.83, "RPBE": -0.84}, "activation_over_the_host's_own_atom_eV": {"r²SCAN": 0.38, "PBEsol": 0.35, "RPBE": 0.21}, "barrier_of_the_host's_own_atom_eV": {"r²SCAN": 0.73, "PBEsol": 0.62, "RPBE": 0.75}, "vacancy's_formation_energy_with_no_guest_eV": {"r²SCAN": 0.76, "PBEsol": 0.92, "RPBE": 0.44}, "log10_of_the_hop's_rate_per_s": {"100 °C": {"r²SCAN": 11.2, "PBEsol": 11.0, "RPBE": 11.4, "spread": 0.4}, "400 °C": {"r²SCAN": 12.2, "PBEsol": 12.1, "RPBE": 12.3, "spread": 0.2}}, "in_r²SCAN": {"with_no_vacancy": {"distance_from_the_site_Å": 0.7, "neighbours": {"N": {"count": 3, "shortest_Å": 1.97, "mean_Å": 2.05}, "O": {"count": 1, "shortest_Å": 1.89, "mean_Å": 1.89}, "Ta": {"count": 6, "shortest_Å": 2.72, "mean_Å": 2.89}}, "charge_e": 0.87, "volume_Å³": 2.8, "moment_μB": 0.0}, "at_the_start": {"neighbours": {"N": {"count": 3, "shortest_Å": 1.93, "mean_Å": 1.99}, "Ta": {"count": 6, "shortest_Å": 2.87, "mean_Å": 3.14}}, "charge_e": 0.88, "volume_Å³": 3.2, "moment_μB": 0.0, "atoms_near": "N 0.28 0.41 1.87; N -1.58 -0.95 -0.66; N 2.04 -0.36 -0.04; O 0.53 -2.66 -0.32; Ta 1.97 -0.76 1.95; Ta -1.81 0.05 -2.30; Ta 2.45 1.61 -0.28; O 1.71 1.10 -2.25; Ta -0.59 -2.54 -2.05; Ta 0.11 2.33 -2.45; Ta 2.41 -2.18 -0.95; O 0.29 -1.84 2.83; Ta 1.18 2.14 2.41; Ta -3.07 -1.57 0.39; Ta -0.76 -0.18 3.40; O -2.81 2.09 0.26"}, "at_the_top": {"neighbours": {"N": {"count": 2, "shortest_Å": 1.89, "mean_Å": 1.96}, "Ta": {"count": 8, "shortest_Å": 2.87, "mean_Å": 3.22}}, "charge_e": 0.89, "volume_Å³": 3.5, "moment_μB": 0.0, "atoms_near": "N 0.79 -0.18 1.71; N -1.06 -1.51 -0.83; O -2.25 1.46 0.09; N 2.58 -0.97 -0.23; Ta -1.30 -0.56 -2.50; N -0.11 2.56 1.68; Ta 2.94 0.98 -0.47; Ta 0.61 1.73 -2.61; Ta 1.70 1.55 2.25; N -0.73 2.90 -1.21; Ta 2.46 -1.35 1.73; N -1.95 0.07 2.67; O 2.22 0.49 -2.43; Ta -0.25 -0.79 3.23; Ta -2.53 -2.17 0.21; Ta 1.06 3.23 -0.06; O 1.04 -3.27 -0.50"}, "moving_most_across_the_top": "the guest", "at_the_end": {"neighbours": {"N": {"count": 2, "shortest_Å": 1.98, "mean_Å": 2.08}, "O": {"count": 1, "shortest_Å": 2.08, "mean_Å": 2.08}, "Ta": {"count": 8, "shortest_Å": 2.97, "mean_Å": 3.23}}, "charge_e": 0.89, "volume_Å³": 3.3, "moment_μB": 0.0}, "jump_Å": 1.42, "neighbours_left_behind": 5, "other_atoms_that_moved_over_1_Å": [], "band": [[0.0, 0.0], [0.3, 0.03], [0.7, 0.11], [0.8, 0.12], [1.0, 0.1], [1.2, 0.08], [1.4, 0.05]], "moved_with_spin": false, "rise_in_the_cell's_pressure_from_start_to_top_GPa": 0.0, "estimated_change_at_a_relaxed_volume_eV": {"barrier": 0.0}}}, {"hop": 4, "cell": 3, "between_sites_of": "Ta", "no_binding": "The guest's places with and without the vacancy are 1.0 Å apart, so the difference between two sites might count as binding.", "doubts": ["Some of these results are doubtful; see the notes after them."], "barrier_eV": {"r²SCAN": 0.14, "PBEsol": 0.03, "RPBE": 0.18}, "end_over_start_eV": {"r²SCAN": -0.29, "PBEsol": -0.39, "RPBE": -0.1}, "substitution_energy_eV": {"r²SCAN": 0.01, "PBEsol": 0.34, "RPBE": 0.0}, "barrier_of_the_host's_own_atom_eV": {"r²SCAN": 1.41, "PBEsol": 1.34, "RPBE": 1.49}, "vacancy's_formation_energy_with_no_guest_eV": {"r²SCAN": -0.07, "PBEsol": 0.82, "RPBE": -0.15}, "log10_of_the_hop's_rate_per_s": {"100 °C": {"r²SCAN": 10.9, "PBEsol": 12.4, "RPBE": 10.4, "spread": 2.0}, "400 °C": {"r²SCAN": 12.1, "PBEsol": 12.9, "RPBE": 11.8, "spread": 1.1}}, "in_r²SCAN": {"with_no_vacancy": {"distance_from_the_site_Å": 0.2, "neighbours": {"N": {"count": 2, "shortest_Å": 1.98, "mean_Å": 2.1}, "O": {"count": 1, "shortest_Å": 2.19, "mean_Å": 2.19}, "Ta": {"count": 8, "shortest_Å": 2.65, "mean_Å": 2.92}}, "charge_e": 0.86, "volume_Å³": 3.0, "moment_μB": 0.0}, "at_the_start": {"neighbours": {"N": {"count": 3, "shortest_Å": 1.95, "mean_Å": 2.15}, "O": {"count": 1, "shortest_Å": 1.9, "mean_Å": 1.9}, "Ta": {"count": 7, "shortest_Å": 2.79, "mean_Å": 3.09}}, "charge_e": 0.88, "volume_Å³": 3.0, "moment_μB": 0.0, "atoms_near": "O 0.66 -1.66 0.66; N 1.37 1.33 0.42; N -0.50 -0.84 -2.01; N -2.15 0.50 0.53; Ta -0.79 -2.49 -0.96; Ta 1.07 2.41 -1.32; Ta -2.58 -0.04 -1.44; O -1.56 -1.26 2.31; Ta 1.05 1.75 2.31; Ta 0.51 -1.60 2.73; Ta -1.85 0.85 2.55; N -0.44 3.25 -0.13; N -0.70 2.00 -2.52; Ta -2.88 -1.68 0.76; N -0.04 0.48 3.47; N 3.41 -0.67 -0.48; Ta 0.41 0.51 -3.46; Ta 2.77 -2.05 0.82"}, "at_the_top": {"neighbours": {"N": {"count": 3, "shortest_Å": 1.98, "mean_Å": 2.15}, "O": {"count": 1, "shortest_Å": 1.89, "mean_Å": 1.89}, "Ta": {"count": 7, "shortest_Å": 2.84, "mean_Å": 3.03}}, "charge_e": 0.88, "volume_Å³": 3.0, "moment_μB": 0.0, "atoms_near": "O -0.46 -1.35 1.23; N 0.23 1.68 1.02; N -1.64 -0.44 -1.38; N 2.26 -0.30 0.18; N 0.95 -0.39 -2.43; Ta -1.89 -2.10 -0.28; Ta -0.09 2.79 -0.69; Ta 1.72 -1.73 1.53; Ta 2.35 1.46 1.23; Ta -0.74 0.91 -2.86; O 1.89 2.37 -0.73; Ta -0.44 -1.90 -2.54; Ta 2.45 -1.58 -1.53; Ta 2.05 1.34 -2.45; Ta -0.60 -1.20 3.32; Ta -0.15 2.12 2.90"}, "moving_most_across_the_top": "N, 4.0 Å from the guest", "at_the_end": {"neighbours": {"N": {"count": 3, "shortest_Å": 1.97, "mean_Å": 2.16}, "O": {"count": 1, "shortest_Å": 1.88, "mean_Å": 1.88}, "Ta": {"count": 7, "shortest_Å": 2.84, "mean_Å": 3.02}}, "charge_e": 0.88, "volume_Å³": 2.9, "moment_μB": 0.0, "cell's_moment_μB": 0.2}, "jump_Å": 1.31, "neighbours_left_behind": 6, "other_atoms_that_moved_over_1_Å": ["N 1.3"], "band": [[0.0, 0.0], [0.4, 0.04], [0.8, 0.05], [1.1, 0.02], [1.3, 0.01], [1.3, 0.05], [1.4, 0.09], [1.4, 0.0], [1.4, -0.27], [1.4, -0.37], [1.3, -0.38]], "moved_with_spin": false, "rise_in_the_cell's_pressure_from_start_to_top_GPa": -0.22, "estimated_change_at_a_relaxed_volume_eV": {"barrier": -0.01}}, "notes_on_the_results": {"doubts": ["The motion across the top is chiefly that of other atoms, so the barrier of the hopping atom's own step may differ."]}}], "run_times": ["r²SCAN relaxations and elastic bands in our DFT code, for a hop into a vacancy, 4 runs (111 atoms): 40 to 63 s each on one H200.", "searches for lower electronic states, and single points in r²SCAN, PBEsol and RPBE, in our DFT code, 6 runs (111 to 112 atoms): 53 to 161 s each on one H200.", "a search for paths on the learned potential PET-MAD-S 1.6, 4 runs (111 atoms): 96 to 796 s each on 4 vCPUs (AMD EPYC).", "r²SCAN relaxations and elastic bands in our DFT code, for a hop into a vacancy, 4 runs (111 atoms): 35 to 69 s each on one H100.", "searches for lower electronic states, and single points in r²SCAN, PBEsol and RPBE, in our DFT code, 9 runs (111 to 112 atoms): 47 to 202 s each on one H100.", "r²SCAN relaxations in our DFT code, of a guest on the host's site, 4 runs (112 atoms): 239 to 696 s each on 8 vCPUs (AMD EPYC, Intel Xeon).", "r²SCAN relaxation of an element's crystal in our DFT code, 2 runs (1 atoms): 8 to 19 s each on 8 vCPUs (AMD EPYC).", "PBEsol relaxation of an element's crystal in our DFT code, 2 runs (1 atoms): 7 to 14 s each on 8 vCPUs (AMD EPYC).", "RPBE relaxation of an element's crystal in our DFT code, 2 runs (1 atoms): 6 to 14 s each on 8 vCPUs (AMD EPYC)."]}